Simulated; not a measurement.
{"material": "amorphous SiO₂/largely crystalline HfO₂ with an oxide layer of 50% Ca and 50% U", "family": "dipole layers between amorphous silica and largely crystalline hafnia", "design": {"dopant": "U", "codopant": "Ca", "share": 50}, "added_cations_1e14_per_cm2": {"Ca": 3.63, "U": 3.63}, "method": "Learned potentials made this structure. NEP89 quenched the two films, and PET-MAD relaxed them, and then, with every mass set to 25 u, melted the middle of the stack at 5000 K, held it at 3200 K for 4.5 ps, cooled it to 1400 K in 9 ps and then to 100 K, and relaxed it. r²SCAN at 500 eV (PAW, Γ point, dipole correction) then relaxed it for up to 12 steps, towards 0.12 eV/Å. Atoms tagged 0 stayed where the potentials put them, and those tagged 2 moved as one body. The undoped stacks' and crystalline oxides' values were calculated beforehand in the DFT code, with the same PAW files. A threshold shift is the vacuum step of a blank, which is the same stack with a layer of HfO₂, less this stack's.", "check_against_measurements": "This method missed its check: for six elements, differences between mean shifts were 0.32 V off, where 0.25 was allowed and predicting no change gives 0.44. That supports a large change's direction, and not its size. The other quantities are unchecked. No measured shift was compared for Ca. No measured shift was compared for U.", "limits": "There is no silicon channel, gate metal or fixed charge, and the layer was put at the interface by hand. The potentials have no explicit long-range electrostatics. PET-MAD's energies favour large dipoles more than r²SCAN's do, so it probably exaggerates differences between layers. The slab's free faces can set its gap. The melt's height is fixed by an assumed volume for each oxide, which the added thickness mostly repeats.", "note": "This is one small glass. Its step scatters from glass to glass by 0.6 to 1.2 V, depending on the layer, so only the mean of many is a prediction. A state's shares are as the DFT code divides it among the atoms, and another division would give other shares.", "zero_of_the_shifts": "The blank only adds HfO₂ to HfO₂, which should shift nothing, yet its vacuum step lies 0.26 ± 0.05 V from that of the stack with no layer, for an unknown cause. So the zero of these shifts is unsure by about that much, and those from the blank were mostly more negative than the measured ones.", "threshold_shift_of_all_cells_V": {"mean": -0.321, "standard_error": 0.074, "cells": 124, "mean_from_the_stack_with_no_layer": -0.041}, "r2SCAN": {"vacuum_step_hafnia_less_silica_eV": -0.924, "slab_gap_eV": 1.798, "highest_filled_state_shares": {"O": 0.92, "Si": 0.04, "Hf": 0.0, "Ca": 0.01, "U": 0.03}, "lowest_empty_state_shares": {"O": 0.09, "Si": 0.0, "Hf": 0.0, "Ca": 0.0, "U": 0.91}, "threshold_shift_V": -0.753, "largest_force_left_eV_per_angstrom": 0.117, "dopants": {"Ca": {"effective_coordination_number": 5.01, "oxygen_bond_angstrom": 2.398, "share_of_its_oxygens_on_Si": 0.4, "share_of_its_oxygens_on_Hf": 0.45}, "U": {"effective_coordination_number": 4.51, "oxygen_bond_angstrom": 2.015, "share_of_its_oxygens_on_Si": 0.33, "share_of_its_oxygens_on_Hf": 0.38}}, "Si_O_Si_bridges": 43, "oxygens_on_one_Si": 10, "O_O_bonds": 0}, "structure_from_the_learned_potentials": {"cell_angstrom": [10.5, 10.5, 30.0], "elements": "O O O O Si O O Si Si Si O O Si O O O O Si Si O O O O O Si Si O Si O O O O O Si Si Si O Si Si Si Si O O O O O O Si O O O O O O O O O O Si Si Si O O Si O O Si O O O Si O O O Hf O O Hf O O O Hf O O Hf O Hf Hf O O O O Hf Hf Hf O O O Hf Hf O O O O O O O Hf Hf Hf Hf O O Hf Hf O O O O Hf O O Hf Hf O Hf O Hf O O O Hf O O O O O O Hf O O O O O O Ca U O O O O U O O Ca O O O O O O Ca U O Ca O O U", "tags": "010010111110011101101110100110101000000001110010011010100001000001101110212112121222212221121112211222222211111112221111121121121212121222221211111111111111111111111111", "positions_angstrom": [[6.782, 2.084, 7.646], [0.803, 6.419, 10.634], [2.41, 1.189, 8.444], [6.141, 0.869, 5.407], [5.64, 10.036, 14.187], [6.708, 7.78, 6.675], [2.335, 7.839, 14.767], [10.188, 0.82, 11.633], [10.299, 5.304, 9.95], [5.311, 7.45, 10.785], [2.183, 2.916, 11.775], [4.824, 8.987, 5.528], [7.979, 6.825, 7.093], [4.643, 2.574, 12.658], [4.698, 6.249, 9.891], [3.943, 10.198, 13.882], [10.348, 5.186, 8.328], [2.338, 0.39, 9.872], [8.391, 7.328, 10.011], [9.706, 1.882, 8.049], [1.533, 8.644, 11.989], [10.226, 7.226, 13.08], [8.78, 5.782, 10.321], [5.014, 4.557, 7.844], [5.181, 10.471, 11.087], [10.426, 5.354, 6.713], [1.465, 5.712, 6.261], [0.715, 3.507, 12.205], [2.246, 9.352, 9.402], [2.702, 5.34, 8.539], [0.121, 3.955, 10.74], [10.083, 3.88, 6.156], [0.162, 7.191, 16.225], [9.359, 0.531, 8.883], [7.016, 2.098, 6.034], [4.957, 0.007, 6.135], [5.346, 5.989, 5.585], [6.513, 0.741, 8.503], [1.21, 9.049, 8.167], [5.143, 7.518, 6.195], [9.977, 2.309, 6.502], [3.672, 0.889, 10.825], [10.201, 2.207, 12.506], [2.1, 10.067, 16.182], [9.336, 6.486, 6.218], [7.905, 10.429, 8.522], [1.102, 0.686, 10.832], [2.366, 6.455, 7.412], [0.948, 1.643, 6.168], [4.754, 8.99, 10.571], [6.054, 0.862, 10.052], [7.331, 5.355, 7.282], [5.635, 9.169, 19.977], [8.602, 1.874, 5.694], [4.096, 3.611, 10.138], [1.222, 7.476, 7.957], [6.362, 3.542, 5.633], [3.753, 7.246, 7.058], [2.174, 0.802, 6.848], [5.939, 7.071, 13.654], [5.979, 4.816, 6.563], [10.334, 9.829, 8.442], [5.356, 10.391, 7.732], [4.13, 4.898, 9.16], [1.809, 9.721, 6.819], [5.542, 8.367, 14.618], [3.711, 2.689, 11.421], [3.577, 0.885, 6.027], [9.164, 0.958, 10.408], [0.829, 4.393, 13.486], [0.337, 7.638, 11.61], [8.545, 7.534, 8.413], [7.614, 5.594, 22.767], [6.25, 5.757, 17.269], [2.362, 6.713, 23.064], [2.379, 6.746, 20.963], [9.137, 5.084, 17.332], [9.364, 1.461, 23.065], [9.032, 9.688, 20.182], [7.612, 8.12, 22.575], [6.609, 3.048, 16.416], [4.112, 4.129, 24.164], [4.104, 2.872, 22.58], [5.863, 8.085, 24.526], [2.362, 1.464, 23.065], [7.919, 4.71, 19.948], [5.864, 6.711, 23.058], [4.112, 9.378, 24.162], [2.365, 5.279, 24.593], [8.057, 7.118, 15.564], [0.3, 9.533, 18.323], [0.609, 8.119, 22.577], [7.409, 8.427, 20.502], [2.241, 5.565, 19.3], [4.174, 2.312, 20.2], [5.866, 5.277, 24.587], [0.61, 2.87, 22.582], [7.617, 7.216, 18.894], [6.206, 1.328, 17.295], [5.864, 1.462, 23.063], [9.363, 2.834, 24.535], [2.36, 8.086, 24.533], [5.862, 0.026, 24.59], [2.364, 0.028, 24.591], [4.112, 0.347, 22.771], [7.612, 2.869, 22.579], [7.738, 1.881, 18.709], [1.241, 1.179, 17.002], [7.484, 2.803, 20.465], [0.791, 2.736, 20.434], [3.884, 8.198, 20.374], [2.712, 3.683, 19.675], [5.9, 10.395, 12.522], [0.612, 9.375, 24.162], [7.613, 9.374, 24.16], [9.364, 0.024, 24.592], [9.826, 1.106, 16.564], [0.611, 7.089, 19.039], [6.012, 6.837, 20.992], [9.154, 0.368, 18.423], [9.34, 7.128, 20.913], [7.613, 0.345, 22.773], [6.044, 5.658, 19.35], [9.355, 5.869, 19.16], [9.362, 8.083, 24.53], [0.406, 8.624, 20.365], [2.392, 1.583, 20.979], [7.614, 4.128, 24.16], [5.562, 3.821, 19.913], [9.362, 5.277, 24.589], [9.367, 2.017, 20.913], [0.613, 4.126, 24.166], [4.585, 1.515, 18.418], [5.862, 2.837, 24.531], [5.934, 1.557, 20.986], [0.613, 0.343, 22.772], [0.615, 5.592, 22.773], [2.362, 2.836, 24.537], [9.365, 6.71, 23.06], [4.104, 8.122, 22.577], [6.004, 5.686, 14.441], [4.112, 5.596, 22.772], [1.927, 2.699, 16.08], [1.589, 0.814, 13.784], [3.053, 8.391, 18.164], [9.139, 1.318, 14.441], [1.958, 9.505, 14.001], [7.434, 9.998, 14.444], [5.006, 7.052, 12.327], [6.872, 7.618, 10.416], [2.258, 9.312, 20.524], [1.564, 7.959, 17.102], [2.092, 5.831, 17.33], [10.232, 9.402, 14.992], [0.668, 4.724, 15.666], [9.5, 8.247, 10.794], [7.415, 7.49, 13.023], [0.478, 1.643, 18.822], [5.491, 0.586, 15.511], [9.674, 10.24, 12.69], [0.331, 4.606, 19.802], [3.604, 1.971, 14.54], [7.491, 4.938, 15.919], [7.474, 10.153, 17.533], [6.593, 8.156, 16.903], [4.18, 6.38, 19.224], [8.724, 4.0, 14.845], [8.847, 8.467, 14.038]]}, "structure_after_r2SCAN": {"cell_angstrom": [10.5, 10.5, 30.0], "elements": "O O O O Si O O Si Si Si O O Si O O O O Si Si O O O O O Si Si O Si O O O O O Si Si Si O Si Si Si Si O O O O O O Si O O O O O O O O O O Si Si Si O O Si O O Si O O O Si O O O Hf O O Hf O O O Hf O O Hf O Hf Hf O O O O Hf Hf Hf O O O Hf Hf O O O O O O O Hf Hf Hf Hf O O Hf Hf O O O O Hf O O Hf Hf O Hf O Hf O O O Hf O O O O O O Hf O O O O O O Ca U O O O O U O O Ca O O O O O O Ca U O Ca O O U", "tags": "010010111110011101101110100110101000000001110010011010100001000001101110212112121222212221121112211222222211111112221111121121121212121222221211111111111111111111111111", "positions_angstrom": [[6.782, 2.084, 7.646], [0.796, 6.375, 10.632], [2.41, 1.189, 8.444], [6.141, 0.869, 5.407], [5.634, 9.982, 14.101], [6.708, 7.78, 6.675], [2.394, 7.784, 14.657], [10.212, 0.818, 11.659], [10.292, 5.274, 9.943], [5.32, 7.466, 10.738], [2.203, 2.88, 11.764], [4.824, 8.987, 5.528], [7.979, 6.825, 7.093], [4.679, 2.534, 12.621], [4.695, 6.26, 9.867], [3.962, 10.083, 13.721], [10.348, 5.186, 8.328], [2.339, 0.383, 9.863], [8.4, 7.313, 10.003], [9.706, 1.882, 8.049], [1.584, 8.631, 11.846], [10.304, 7.333, 13.079], [8.779, 5.764, 10.325], [5.014, 4.557, 7.844], [5.188, 10.476, 11.058], [10.426, 5.354, 6.713], [1.465, 5.712, 6.261], [0.733, 3.497, 12.145], [2.268, 9.352, 9.379], [2.702, 5.34, 8.539], [0.133, 3.896, 10.67], [10.083, 3.88, 6.156], [0.182, 7.074, 16.072], [9.359, 0.531, 8.883], [7.016, 2.098, 6.034], [4.957, 0.007, 6.135], [5.346, 5.989, 5.585], [6.513, 0.741, 8.503], [1.21, 9.049, 8.167], [5.143, 7.518, 6.195], [9.977, 2.309, 6.502], [3.681, 0.882, 10.803], [10.212, 2.218, 12.516], [2.179, 10.064, 15.992], [9.336, 6.486, 6.218], [7.905, 10.429, 8.522], [1.11, 0.681, 10.827], [2.366, 6.455, 7.412], [0.948, 1.643, 6.168], [4.768, 9.003, 10.52], [6.052, 0.894, 10.042], [7.331, 5.355, 7.282], [5.668, 9.053, 19.72], [8.602, 1.874, 5.694], [4.104, 3.604, 10.124], [1.222, 7.476, 7.957], [6.362, 3.542, 5.633], [3.753, 7.246, 7.058], [2.174, 0.802, 6.848], [6.019, 7.08, 13.574], [5.979, 4.816, 6.563], [10.334, 9.829, 8.442], [5.356, 10.391, 7.732], [4.13, 4.898, 9.16], [1.809, 9.721, 6.819], [5.588, 8.328, 14.569], [3.73, 2.674, 11.401], [3.577, 0.885, 6.027], [9.184, 0.938, 10.424], [0.874, 4.493, 13.332], [0.359, 7.633, 11.56], [8.545, 7.534, 8.413], [7.64, 5.524, 22.566], [6.266, 5.537, 17.122], [2.388, 6.643, 22.863], [2.375, 6.701, 20.758], [9.185, 4.989, 17.14], [9.39, 1.391, 22.864], [9.081, 9.583, 20.009], [7.638, 8.05, 22.374], [6.957, 2.808, 15.975], [4.138, 4.059, 23.963], [4.13, 2.802, 22.38], [5.888, 8.015, 24.326], [2.388, 1.394, 22.864], [7.961, 4.626, 19.765], [5.89, 6.641, 22.858], [4.138, 9.308, 23.96], [2.391, 5.209, 24.392], [8.041, 7.126, 15.526], [0.311, 9.492, 18.075], [0.635, 8.049, 22.376], [7.446, 8.336, 20.305], [2.274, 5.49, 19.107], [4.208, 2.246, 20.006], [5.892, 5.207, 24.386], [0.636, 2.8, 22.381], [7.639, 7.112, 18.704], [6.309, 1.272, 17.106], [5.889, 1.392, 22.862], [9.389, 2.764, 24.334], [2.386, 8.016, 24.332], [5.888, -0.044, 24.389], [2.39, -0.042, 24.39], [4.138, 0.277, 22.57], [7.638, 2.8, 22.378], [7.775, 1.867, 18.509], [1.112, 1.106, 16.716], [7.505, 2.729, 20.287], [0.83, 2.655, 20.219], [3.907, 8.121, 20.164], [2.742, 3.614, 19.488], [5.957, 10.387, 12.465], [0.638, 9.305, 23.961], [7.639, 9.304, 23.959], [9.389, -0.046, 24.391], [9.682, 1.082, 16.361], [0.639, 7.026, 18.839], [6.052, 6.77, 20.806], [9.173, 0.323, 18.306], [9.361, 7.033, 20.716], [7.639, 0.275, 22.572], [6.077, 5.559, 19.2], [9.392, 5.788, 18.984], [9.388, 8.013, 24.329], [0.46, 8.524, 20.206], [2.419, 1.512, 20.77], [7.64, 4.058, 23.959], [5.598, 3.754, 19.795], [9.388, 5.207, 24.388], [9.397, 1.897, 20.686], [0.639, 4.056, 23.965], [4.694, 1.558, 18.196], [5.888, 2.767, 24.33], [5.962, 1.468, 20.785], [0.639, 0.273, 22.571], [0.641, 5.522, 22.572], [2.387, 2.766, 24.336], [9.391, 6.641, 22.859], [4.13, 8.052, 22.376], [6.112, 5.655, 14.287], [4.138, 5.526, 22.571], [1.851, 2.64, 15.869], [1.646, 0.745, 13.612], [3.101, 8.305, 17.953], [8.694, 1.67, 14.401], [1.956, 9.433, 13.863], [7.441, 10.024, 14.397], [5.049, 7.077, 12.283], [6.879, 7.615, 10.382], [2.288, 9.248, 20.308], [1.585, 7.898, 16.907], [2.16, 5.776, 17.146], [10.319, 9.344, 15.031], [0.73, 4.712, 15.503], [9.517, 8.231, 10.766], [7.489, 7.566, 12.969], [0.497, 1.599, 18.578], [5.436, 0.512, 15.408], [9.701, 10.226, 12.715], [0.368, 4.535, 19.608], [3.586, 1.866, 14.467], [7.576, 4.916, 15.748], [7.473, 10.077, 17.442], [6.488, 8.113, 16.864], [4.219, 6.298, 19.056], [8.844, 4.149, 14.582], [8.889, 8.529, 14.057]]}, "run_times": ["melt and quench of 2 cells with the learned potential PET-MAD, 64 runs (168 atoms): 3,967 to 7,503 s each on 4 vCPUs (AMD EPYC).", "r²SCAN relaxation, 128 runs (168 atoms): 435 to 2,648 s each on 16 vCPUs (AMD EPYC, Intel Xeon).", "HSE06 single point, 4 runs (168 atoms): 721 to 2,052 s each on 16 vCPUs (AMD EPYC, Intel Xeon)."]}